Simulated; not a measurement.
{"formula": "Ba4SnS5", "space_group": "I4", "property": "barrier to an ion's migration", "of": {"ion": "S", "charge": -2, "mechanism": "vacancy", "path": "the easiest"}, "method": {"name": "HSE06 in a supercell, on paths from nudged elastic bands in the learned potential PET-MAD", "program": "The DFT code, with UPET 0.3.1 and ASE 3.30 for the paths", "known_error": "In our tests on 21 barriers of charged defects in insulators, nearly all of them vacancies, HSE06 missed the measured one by 0.16 eV on average and was too low in 17, where r²SCAN missed by 0.13 eV."}, "notes": ["The barrier is the least energy, above the lowest form of one isolated vacancy, at which the hops that were found join into an endless path. The energy to make the vacancy, its binding to other defects, and zero-point motion are left out.", "The potential's own figures come from structures that the learned potential PET-MAD relaxed and DFT didn't. The potential was trained on r²SCAN, and has no notion of charge.", "HSE06 samples the supercell's whole zone with one special k-point.", "Within one search, any second potential only recalculates the energies, with no atom moved, and its figures aren't given here.", "An element's sites are numbered in the order in which the structure lists them.", "The search follows a limited number of forms and hops, and can miss a lower path.", "Fixed settings of the search for hops, unless a run says otherwise: BFGS relaxes the defect's forms to 0.015 eV/Å or for 150 steps, whichever comes first. Each hop is first relaxed halfway along, in up to 5 of the roomiest ways past the atoms in between. Only hops that may bear on a barrier, and a few more, get a band, by one of those ways. Another way gets one only if its middle lies below that band's top, so a lower way can be missed. A band starts with 5 to 9 images between its ends, and has springs of 1 eV/Å² and the improved tangent. FIRE moves it to 0.3 eV/Å or for 25 steps, and then, with its top image climbing and looser limits for the others, to 0.04 eV/Å or for 80 steps. A band that passes a resting place is split there. A top image that hasn't settled is then moved on its own, by BFGS. A hop is given up if its ends relax to other places, if over 0.12 eV/Å is left on its top image, or if an atom jumps over 2.2 Å between images. In a larger cell BFGS relaxes each form and saddle to 0.01 eV/Å or for 110 steps, with a saddle kept from moving along its unstable mode, or along its band if none is found. It counts as lost there if its fastest atom's distance to one of its 4 nearest neighbours changes by over 0.3 Å. Any band still running 120 minutes into the search is stopped, and so is any relaxation at 180 minutes.", "Fixed settings of the denser bands in PET-MAD: up to 12 hops that still have no saddle, and may decide the easiest path or the barrier that was asked for, get such bands from two starts, and keep the lower. Those have 7 to 35 images between their ends, whatever number the run has set, and springs of 5 eV/Å². FIRE moves them whole for up to 250 steps, and only then do their top images climb, by BFGS. They are given up 220 minutes into the search, and in this potential the search's other two limits on time are 180 minutes longer than usual.", "Fixed settings of DFT's correction of a hop: it takes up to 10 quasi-Newton steps, which start from the potential's force constants and move no atom over 0.2 Å. They end once the next is predicted to change the energy by under 0.02 eV, or 0.06 after the last that is allowed, and that change is added. A saddle whose first forces reach 0.15 eV/Å (rms) is also tested by a step off it, if any step is left. HSE06 takes its own such steps after the semilocal functional's, from that one's geometry and force constants wherever it has settled the cell.", "The values leave out spin–orbit coupling.", "The remaining notes are on the crystal's structure and ground state.", "The gap in r²SCAN+rVV10 is typically 20 to 30% too narrow, by our tests."], "caution": "Some of these results are doubtful; see the notes after them.", "structure": {"cell": {"a": 9.921, "c": 6.36}, "sites": [["Ba", "8c", 0.1002, 0.2979, 0], ["Sn", "2a", 0, 0, 0.4881], ["S", "2a", 0, 0, 0.0888], ["S", "8c", 0.0968, 0.2942, 0.499]], "relaxed_in": "r²SCAN+rVV10", "starting_structure": "a calculated one from the Alexandria database"}, "values": {"barrier_eV": 1.01, "path_crosses_the_crystal": "in all three directions", "hops_calculated_in_DFT": [{"between": "S2 and S1", "length_Å": 4.03, "saddle_above_the_lowest_form_eV": 0.9}, {"between": "S2 and S2", "length_Å": 4.5, "saddle_above_the_lowest_form_eV": 1.01}, {"between": "S2 and S2", "length_Å": 4.5, "saddle_above_the_lowest_form_eV": 1.12}, {"between": "S2 and S2", "length_Å": 4.51, "direction": "along ⟨210⟩", "saddle_above_the_lowest_form_eV": 1.15}, {"between": "S2 and S1", "length_Å": 4.53, "saddle_above_the_lowest_form_eV": 1.27}, {"between": "S2 and S2", "length_Å": 4.35, "direction": "along ⟨210⟩", "saddle_above_the_lowest_form_eV": 1.48}, {"between": "S2 and S2", "length_Å": 4.49, "saddle_above_the_lowest_form_eV": 1.51}], "energy_above_the_lowest_form_eV": {"S2": 0.0, "S1": 0.39}, "neighbours_of_the_moving_ion": {"at_the_limiting_saddle": "3 Ba at 2.85 to 3.10 Å, 1 more Ba at 3.67 Å and 1 Sn at 4.13 Å", "nearest_other_atom_there": "S at 3.77 Å", "nearest_Ba_there_had_they_not_moved": "2.25 to 3.30 Å", "nearest_Ba_when_it_is_on_its_lattice_site": "5 at 3.14 to 3.21 Å"}, "by_the_learned_potential_alone": {"barrier_without_size_correction_eV": null, "energies_along_the_limiting_hop_without_size_correction_eV": [0.18, 0.34, 0.65, 0.95, 1.17, 1.28, 0.95, 0.41, 0.2], "limiting_hop_bows_by_Å": 0.4}}, "ground_state": {"method": "r²SCAN+rVV10", "program": "dft", "energy_above_hull_meV_per_atom": 41, "magnetic_order": "none"}, "notes_on_the_results": {"notes": ["The supercell has 80 atoms and repeats every 14.0 Å, with the crystal's lattice held. The vacancy is made by removing S²⁻, against a uniform background charge, so no polaron goes with it. The lattice is r²SCAN+rVV10's, and HSE06's own could give another barrier. Nothing is added to HSE06 for the dispersion forces that the ground state's method has. The potential has no notion of charge, so its own energies may be those of another charge.", "In PET-MAD the perfect supercell is slightly unstable: relaxed from small random shifts, its atoms end up to 0.22 Å from their sites, and its energy falls by 0.5 meV per atom, or 0.04 eV in all. The hops are those of the distorted supercell, with one of each kind standing for the rest, though sites that should be alike differ by 0.02 eV.", "As the potential relaxes it in this supercell, without DFT, the vacancy is lowest at S1. It is 0.16 eV higher at S2.", "The potential's figures are counted from its own lowest form, which it puts 0.18 eV below the one that is lowest in HSE06.", "The barrier isn't corrected for the strain between the defect and its periodic copies, which is often worth 0.1 eV. The potential's correction, from a cell of 320 atoms (19.8 Å), wasn't applied, since the potential misses HSE06's energy for a form or saddle here by over 0.2 eV. With the larger cell's energies, the potential's own barrier would go from 1.28 to 1.09 eV. No elastic band was run there, and its forms and saddles were only relaxed again, so one of them may have turned into another. By a sum over point charges, the charge's interaction with its copies makes the barrier too high by about 0.4 eV divided by the static permittivity, which wasn't calculated.", "For comparison, r²SCAN+rVV10 by the DFT code puts the limiting saddle 1.04 eV above the same form of the vacancy, in the same supercell, where HSE06 has 1.01.", "On the vacancy as r²SCAN+rVV10 had relaxed it, HSE06 found forces of 0.04 eV/Å (rms), and took 1 step, which moved atoms by up to 0.05 Å. On the saddle as r²SCAN+rVV10 had relaxed it, HSE06 found forces of 0.05 eV/Å (rms), and took 1 step, which moved atoms by up to 0.07 Å.", "Of 13 candidate hops, the potential has a finished band for 9. With no correction for the cell's size, it has the limiting hop's top at 1.28 eV. The lowest hops that this calculation left to the potential are one from S2 to S1, of 4.85 Å, with its top at 2.01 eV; one from S1 to S1, of 6.36 Å along c, at 3.34 eV. Those with no finished band include one from S2 to S2, of 6.15 Å in the ab plane, whose roughly relaxed middle lies at 2.74 eV.", "The potential's own barrier has no value, since the vacancy's forms shift against each other by 0.30 eV between supercells of 80 and 320 atoms. Taken as they stand, its energies give 1.28 eV in this supercell."]}, "run_times": {"this_property": ["HSE06 single point, 19 runs: from 11 s (10 atoms, 3×3×3 k-mesh) to 3.4 min (79 atoms, 1 k-point, charged cell) on 16 vCPUs, summing to 32 min.", "The learned potential PET-MAD, relaxations and nudged elastic bands for a vacancy's hops, then single points of the smaller cell in PET-OMat (79 atoms, at least 9 paths, minima and saddles relaxed again with 319 atoms): 8.0 min on 16 vCPUs (AMD EPYC).", "The learned potential PET-MAD, finite-difference Hessian to precondition DFT's steps, 9 runs (79 atoms): 49 to 79 s each on 4 vCPUs (AMD EPYC), summing to 9.6 min.", "r²SCAN+rVV10 single point, 20 runs (79 atoms, 1 k-point, charged cell): 10 to 53 s each on 16 vCPUs, summing to 6.2 min.", "Together these used 13 vCPU-hours."]}}